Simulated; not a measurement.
{"formula": "Sc3WO7", "space_group": "C222_1", "property": "surface energy and band edges", "of": {"face": "(0 1 1)", "terminations": ["2.5 O (out of 3 O), with 2 O at 0.26 Å beneath it as cut", "0.5 O (out of 3 O), with 3 O at 0.96 Å and 2 O at 1.23 Å beneath it as cut"]}, "method": {"name": "r²SCAN+U (U = 3 eV on W) on a slab", "program": "dft", "known_error": "Magnets with a gap are untested, and on ten faces of other crystals ionisation energies were on average 0.8 eV too low in r²SCAN and 0.4 eV off in HSE06, and up to 1.7 and 1.1 too low. No slab in those tests had a U."}, "notes": ["The slab was started in the crystal's magnetic order, and no other was tried at the face.", "The band edges are the crystal's own, and leave out the face's states in the gap, which either side may hold.", "The moments are sizes, for each element's outermost atoms, however deep those lie. Each is within a sphere whose radius is about 0.4 of its atom's shortest bond, so a change in that bond at the face changes the value by that alone.", "The cut shares one plane's atoms unevenly between the two sides, and a face that ends in a whole plane can have very different values.", "The cut breaks 14.3 Sc–O (2.09 to 2.83 Å) and 2.9 W–O (1.90 to 1.97 Å) bonds per nm², for the two new faces together.", "The slab's two sides differ, so its energy and stress are their means, and any pair of numbers is in the order of the terminations.", "The slab is bare and stoichiometric. A learned potential (PET-OMat) chose its cut and starting positions, from which r²SCAN+U relaxed it, with its middle held. A reconstruction may have been missed.", "The values leave out spin–orbit coupling.", "The remaining notes are on the crystal's structure and ground state.", "The gap in r²SCAN+U may be too narrow, but a U on Mo or W can also open a gap in a crystal that is really a metal.", "The magnetic orders were compared without spin–orbit coupling, which is strong on W, and can change which is lowest.", "r²SCAN+U can choose the wrong magnetic order, or give one to a crystal that really has none.", "A U can give moments to a compound with one d electron that really has none, as it does the metal SrVO₃, and VO₂, whose ions really pair."], "caution": "Some of these results are doubtful; see the notes after them.", "structure": {"cell": {"a": 7.186, "b": 9.994, "c": 7.003}, "sites": [["Sc", "4a", 0.0388, 0, 0], ["Sc", "8c", 0.2306, 0.2637, 0.7556], ["W", "4a", 0.5041, 0, 0], ["O", "4b", 0, 0.1309, 0.25], ["O", "4b", 0, 0.5895, 0.25], ["O", "4b", 0, 0.8606, 0.25], ["O", "8c", 0.1915, 0.3689, 0.0398], ["O", "8c", 0.2111, 0.3769, 0.4696]], "relaxed_in": "r²SCAN+U (U = 3 eV on W)", "starting_structure": "a calculated one from the Alexandria database", "slab": {"atoms": 264, "thickness_A": 17.2, "surface_cell": {"a": 7.19, "b": 24.41, "gamma": 90.0}}}, "values": {"mean_surface_energy_J_per_m2": 0.78, "ionisation_energy_eV": [5.44, 5.63], "electron_affinity_eV": [3.69, 3.89], "filled_surface_states_above_valence_top_eV": 0.37, "mean_tensile_surface_stress_averaged_over_directions_N_per_m": 3.3, "outer_atoms_move_out_from_slab_middle_A": [{"O": {"least": -0.26, "greatest": 0.19}}, {"O": -0.1}], "moment_within_spheres_of_topmost_atoms_μB": [{"W": {"least": 0.01, "greatest": 0.71}}, {"W": {"least": 0, "greatest": 0.65}}], "their_moment_within_spheres_in_the_crystal_μB": [{"W": 0.4}, {"W": 0.4}]}, "ground_state": {"method": "r²SCAN+U", "program": "dft", "energy_above_hull_meV_per_atom": 76, "magnetic_order": "antiferromagnetic", "kind_of_order_is_decided_in_this_method": false}, "notes_on_the_results": {"notes": ["Relaxing forms new W–O bonds of 1.72 Å in place of severed ones.", "It moves O atoms by up to 2.4 Å, so the values are of a face that has rearranged, and may no longer end as it was cut.", "The surface energy isn't converged with thickness, or else the two slabs' spins or orbitals are in different states: a thinner slab gives 0.85 J/m².", "Relaxed in a learned potential, the crystal itself gains a little by distorting, which may have lowered this surface energy by up to 0.07 J/m².", "A calculation of the band edges in HSE06 failed, since the slab's spins changed in one of its runs.", "In the slab's middle, the orbitals that have a U started from the crystal's own filling. Near its faces they went on from a thinner slab's, which had started from that too. The free atoms were slightly shaken. Some or all of the outer W ions ended in another filling than the crystal's. The outer ions' other fillings weren't searched, and one may lie lower.", "Another cut of this face gives 0.76 J/m², as the mean of its two sides.", "The remaining notes are on the crystal's structure and ground state.", "The lowest calculated mixture of competing phases rests on the fitted energy of W, with which that metal's compounds are usually off by 0.1 eV for each of its atoms, and seldom by over 0.3. Alloys and other metal-rich compounds of W are left out in r²SCAN+U, and one of them might lower the mixture.", "In its magnetic order, a distortion shifts atoms by up to 0.01 Å, which is averaged out in the structure that is given.", "A U works against bonds between atoms of Mo or W, and favours moments in their place: in our tests with r²SCAN, it removed the pairs of MoO₂'s measured structure, and took the real La₂Mo₂O₇ from 9 to 67 meV per atom above the hull. Here such atoms have moments and lie near enough to bond, so those moments, the structure and any gap may be false, and the crystal may seem more stable than it is."]}, "run_times": {"this_property": ["The learned potential PET-OMat, first guess at the structure, which DFT may not use (44 atoms): 17 s on 4 vCPUs (AMD EPYC).", "The learned potential PET-OMat, screening and relaxations of candidate slabs, 4 runs: from 3.8 min (at most 96 atoms, 1 face) to 21 min (at most 200 atoms, 8 faces) on 16 vCPUs, summing to 36 min.", "r²SCAN+U single point, 26 runs (spin-polarised): from 43 s (44 atoms, 27 k-points) to 59 min (264 atoms, 3 k-points, cell with vacuum) on 16 vCPUs (Intel Xeon), summing to 3.2 h.", "r²SCAN+U relaxation in a fixed cell, 13 runs (spin-polarised): from 1.7 min (44 atoms, 27 k-points, 6 steps) to 19 min (132 atoms, 6 k-points, cell with vacuum, 18 steps) on 16 vCPUs, summing to 1.8 h.", "r²SCAN+U relaxation in a fixed cell, 2 runs (264 atoms, 3 k-points, spin-polarised, cell with vacuum): 15 min (8 steps) and 27 min (9 steps) on 32 vCPUs (Intel Xeon).", "r²SCAN+U single point with band energies, 7 runs (spin-polarised): from 15 s (44 atoms, 16 k-points, bands at 1 k-point) to 32 min (264 atoms, 3 k-points, bands at 11 k-points, cell with vacuum) on 16 vCPUs (Intel Xeon), summing to 2.0 h.", "HSE06 single point (44 atoms, 16 k-points, spin-polarised): 3.0 min on 16 vCPUs (Intel Xeon).", "HSE06 single point (44 atoms, 16 k-points, spin-polarised): 1.8 min on 32 vCPUs (Intel Xeon).", "PBEsol+U single point (44 atoms, 6 k-points, spin-polarised): 41 s on 4 vCPUs (Intel Xeon Platinum 8488C).", "PBEsol+U single point (44 atoms, 6 k-points, spin-polarised): 3 s on one H100 GPU.", "PBEsol+U search for the lowest filling of the orbitals (44 atoms, 6 k-points, spin-polarised, light settings): 79 s on 16 vCPUs (Intel Xeon).", "HSE06 single point, out of memory (176 atoms, 2 k-points, spin-polarised, cell with vacuum): 35 s on 16 vCPUs (Intel Xeon).", "HSE06 single point, 5 runs (spin-polarised, cell with vacuum): from 91 min (88 atoms, 4 k-points) to 11 h (176 atoms, 2 k-points) on 32 vCPUs (Intel Xeon), summing to 19 h.", "Together these used 749 vCPU-hours and 3 s of an H100.", "These runs were for 6 cuts of its faces together."]}}